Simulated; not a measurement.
{"material": "monolayer arsenene on Cd(0001)", "family": "contacts to monolayer semiconductors", "design": {"channel": "arsenene", "contact": "Cd", "face": null}, "system": "monolayer arsenene on Cd(0001)", "channel": "arsenene", "contact": "Cd", "contact_structure": "hcp", "contact_face": "(0001)", "method": "One unstrained sheet on a slab of the contact, relaxed in r²SCAN+rVV10 by our DFT code, with 0.1 eV of Gaussian smearing, from a structure that the learned potential PET-MAD had chosen and relaxed. The Fermi level and the electrostatic potential are from r²SCAN+rVV10 single points in our DFT code. The work of separation is from r²SCAN+rVV10 single points on the whole and its two parts, in our DFT code. The free sheet's HSE06 band edges, from our DFT code, with corrections for spin–orbit coupling and the k-mesh from r²SCAN+rVV10 in VASP 6.6.1 (our patched build), are placed by the electrostatic potential at the sheet's innermost atoms. The values are the cells' weighted mean. The sheet can shift the work function even of this contact's underside, so that is taken from a single point on each bare slab, with the contact's atoms left in place, in r²SCAN+rVV10 in our DFT code. The change in the vacuum level is counted from that bare underside too, so it includes any change that the sheet makes by moving the contact's top atoms.", "check_against_measurements": {"summary": "Against published spectra of 18 monolayers on clean conductors (such as those of Bruix et al.), hole barriers were 0.20 eV off (root mean square, and 0.64 at worst), and the change from one channel to another 0.13 eV off, while three monolayer transistors' electron barriers (Xing et al. and Liu et al.) were 0.16 to 0.63 eV under the calculated ones. The change from one contact to another is much less sure: in those spectra it was 0.23 eV off, no better than predicting no change (0.20), and in devices, mostly of thicker flakes that were calculated as one sheet, it was 0.34 eV off against 0.42, a gain that rests on one laboratory's series, with only 5 of 14 large calculated changes measured at half their size or more. One more measured contact gave no result, as its relaxation didn't settle. A later comparison, with one spectrum each of MoSSe, WSSe, PtTe₂, phosphorene, arsenene and PbI₂ (such as that of Sakano et al.), was worse: their hole barriers were 0.38 eV off (0.73 for phosphorene), and a change of channel 0.41 eV, against 0.73 for predicting none. Beyond those, only the dichalcogenides of Mo and W, PtSe₂, InSe and GaSe were compared. The other properties, the metallic compounds and most of the other contacts weren't.", "properties": {"electron barrier": {"bar": "missed, with an error of 0.23 eV in a change of contact in spectra, against 0.20 for predicting no change, though it met the bar in devices and, over all the spectra, for a change of channel", "least_change_taken_as_resolved": "0.45 eV"}, "hole barrier": {"bar": "missed, with an error of 0.23 eV in a change of contact in spectra, against 0.20 for predicting no change, though it met the bar in devices and, over all the spectra, for a change of channel", "least_change_taken_as_resolved": "0.45 eV"}}, "failed": {"a barrier's change between two contacts, against spectra": "an error in a change of 0.23 eV, against a bar of 0.40 and 0.20 for predicting no change, though it beat that against devices"}}, "limits": "This is an ideal, clean and static contact to an undoped sheet, unlike a metal that is evaporated straight onto one. The free sheet's edges are moved rigidly, which leaves out the contact's screening of the gap and the mixing of their states. Barriers read from transistors can be far lower. Only pure Fe, Co and Ni have spin, and no charge density wave is looked for, though a contact's free top layer can relax into one. A thin slab's work function and the change in its vacuum level swing with its thickness, and the sheet can settle differently on each slab. Here the two slabs' changes are 0.08 eV apart (2.1% of the work function).", "definitions": "The electron barrier is the sheet's conduction edge less the Fermi level, and the hole barrier the Fermi level less its valence edge. The spacing is between the two facing planes of atoms. The work of separation parts the two without letting either relax.", "free_sheet": {"structure": "buckled honeycomb", "lattice_A": [3.559, 3.559], "ionisation_energy_eV": 5.683, "electron_affinity_eV": 3.578}, "values": {"electron_barrier_eV": 0.488, "hole_barrier_eV": 1.617, "work_function_of_slab_underside_eV": 3.855, "vacuum_level_change_on_adding_sheet_eV": 0.222, "rigid_work_of_separation_J_per_m2": 0.438, "spacing_between_outer_planes_A": 3.168}, "cells": [{"contact_thickness": "4 planes", "contact_strains": [0.0049, 0.0049], "area_A2": 98.75, "weight": 0.5, "values": {"electron_barrier_eV": 0.541, "hole_barrier_eV": 1.564, "work_function_of_slab_underside_eV": 3.867, "vacuum_level_change_on_adding_sheet_eV": 0.262, "rigid_work_of_separation_J_per_m2": 0.416, "spacing_between_outer_planes_A": 3.187}, "largest_force_eV_per_A": 0.005, "structure_from_learned_potential": {"cell_A": [[10.678, 0.0, 0.0], [-5.339, 9.248, 0.0], [0.0, 0.0, 27.304]], "symbols": ["As", "As", "As", "As", "As", "As", "As", "As", "As", "As", "As", "As", "As", "As", "As", "As", "As", "As", "Cd", "Cd", "Cd", "Cd", "Cd", "Cd", "Cd", "Cd", "Cd", "Cd", "Cd", "Cd", "Cd", "Cd", "Cd", "Cd", "Cd", "Cd", "Cd", "Cd", "Cd", "Cd", "Cd", "Cd", "Cd", "Cd", "Cd", "Cd", "Cd", "Cd", "Cd", "Cd", "Cd", "Cd", "Cd", "Cd", "Cd", "Cd", "Cd", "Cd", "Cd", "Cd", "Cd", "Cd", "Cd", "Cd", "Cd", "Cd", "Cd", "Cd", "Cd", "Cd"], "positions_A": [[6.787, 1.652, 18.874], [8.598, 2.669, 20.228], [5.034, 4.733, 18.869], [6.81, 5.743, 20.269], [3.229, 7.825, 18.874], [5.024, 8.852, 20.23], [10.374, 1.65, 18.836], [12.137, 2.677, 20.236], [8.617, 4.749, 18.891], [10.384, 5.745, 20.304], [6.822, 7.792, 18.892], [8.56, 8.847, 20.304], [13.924, 1.628, 18.887], [15.698, 2.683, 20.259], [12.158, 4.758, 18.887], [13.942, 5.772, 20.261], [10.36, 7.82, 18.961], [12.162, 8.868, 20.287], [0.006, 0.008, 15.537], [2.876, 0.72, 15.691], [0.821, 2.855, 15.538], [-1.234, 4.982, 15.728], [-3.28, 7.124, 15.732], [5.751, 1.422, 15.666], [3.694, 3.564, 15.556], [1.642, 5.699, 15.702], [-0.406, 7.831, 15.896], [8.627, 2.137, 15.529], [6.576, 4.271, 15.57], [4.525, 6.412, 15.564], [2.469, 8.542, 15.651], [-0.411, 1.66, 12.726], [2.464, 2.371, 12.726], [0.411, 4.505, 12.726], [-1.643, 6.639, 12.726], [-3.696, 8.773, 12.726], [5.339, 3.082, 12.726], [3.286, 5.217, 12.726], [1.232, 7.351, 12.726], [4.518, 0.237, 12.726], [8.214, 3.794, 12.726], [6.16, 5.928, 12.726], [4.107, 8.062, 12.726], [7.393, 0.948, 12.726], [0.0, 0.0, 9.889], [2.875, 0.711, 9.889], [0.821, 2.845, 9.889], [-1.232, 4.98, 9.889], [-3.286, 7.114, 9.889], [5.75, 1.423, 9.889], [3.696, 3.557, 9.889], [1.643, 5.691, 9.889], [-0.411, 7.825, 9.889], [8.625, 2.134, 9.889], [6.571, 4.268, 9.889], [4.518, 6.402, 9.889], [2.464, 8.536, 9.889], [-0.411, 1.66, 7.0], [2.464, 2.371, 7.0], [0.411, 4.505, 7.0], [-1.643, 6.639, 7.0], [-3.696, 8.773, 7.0], [5.339, 3.082, 7.0], [3.286, 5.217, 7.0], [1.232, 7.351, 7.0], [4.518, 0.237, 7.0], [8.214, 3.794, 7.0], [6.16, 5.928, 7.0], [4.107, 8.062, 7.0], [7.393, 0.948, 7.0]]}, "structure_after_dft": {"cell_A": [[10.678, 0.0, 0.0], [-5.339, 9.248, 0.0], [0.0, 0.0, 27.304]], "symbols": ["As", "As", "As", "As", "As", "As", "As", "As", "As", "As", "As", "As", "As", "As", "As", "As", "As", "As", "Cd", "Cd", "Cd", "Cd", "Cd", "Cd", "Cd", "Cd", "Cd", "Cd", "Cd", "Cd", "Cd", "Cd", "Cd", "Cd", "Cd", "Cd", "Cd", "Cd", "Cd", "Cd", "Cd", "Cd", "Cd", "Cd", "Cd", "Cd", "Cd", "Cd", "Cd", "Cd", "Cd", "Cd", "Cd", "Cd", "Cd", "Cd", "Cd", "Cd", "Cd", "Cd", "Cd", "Cd", "Cd", "Cd", "Cd", "Cd", "Cd", "Cd", "Cd", "Cd"], "positions_A": [[6.776, 1.649, 18.833], [8.599, 2.657, 20.172], [5.032, 4.73, 18.83], [6.817, 5.732, 20.225], [3.23, 7.827, 18.831], [5.035, 8.854, 20.168], [10.374, 1.65, 18.774], [12.132, 2.678, 20.178], [8.62, 4.742, 18.852], [10.386, 5.743, 20.264], [6.831, 7.781, 18.85], [8.562, 8.844, 20.259], [13.922, 1.625, 18.843], [15.688, 2.68, 20.218], [12.164, 4.767, 18.85], [13.95, 5.78, 20.22], [10.364, 7.817, 18.93], [12.164, 8.868, 20.245], [0.006, 0.004, 15.5], [2.879, 0.721, 15.714], [0.815, 2.853, 15.511], [-1.245, 4.979, 15.768], [-3.288, 7.129, 15.79], [5.758, 1.417, 15.712], [3.696, 3.559, 15.555], [1.634, 5.686, 15.768], [-0.409, 7.826, 15.928], [8.623, 2.132, 15.497], [6.572, 4.273, 15.566], [4.518, 6.406, 15.555], [2.467, 8.529, 15.673], [-0.411, 1.66, 12.724], [2.464, 2.371, 12.724], [0.411, 4.505, 12.724], [-1.643, 6.639, 12.724], [-3.696, 8.773, 12.724], [5.339, 3.082, 12.724], [3.286, 5.217, 12.724], [1.232, 7.351, 12.724], [4.518, 0.237, 12.724], [8.214, 3.794, 12.724], [6.16, 5.928, 12.724], [4.107, 8.062, 12.724], [7.393, 0.948, 12.724], [0.0, 0.0, 9.892], [2.875, 0.711, 9.892], [0.821, 2.845, 9.892], [-1.232, 4.98, 9.892], [-3.286, 7.114, 9.892], [5.75, 1.423, 9.892], [3.696, 3.557, 9.892], [1.643, 5.691, 9.892], [-0.411, 7.825, 9.892], [8.625, 2.134, 9.892], [6.571, 4.268, 9.892], [4.518, 6.402, 9.892], [2.464, 8.536, 9.892], [-0.411, 1.66, 7.05], [2.464, 2.371, 7.05], [0.411, 4.505, 7.05], [-1.643, 6.639, 7.05], [-3.696, 8.773, 7.05], [5.339, 3.082, 7.05], [3.286, 5.217, 7.05], [1.232, 7.351, 7.05], [4.518, 0.237, 7.05], [8.214, 3.794, 7.05], [6.16, 5.928, 7.05], [4.107, 8.062, 7.05], [7.393, 0.948, 7.05]]}}, {"contact_thickness": "5 planes", "contact_strains": [0.0049, 0.0049], "area_A2": 98.75, "weight": 0.5, "values": {"electron_barrier_eV": 0.435, "hole_barrier_eV": 1.67, "work_function_of_slab_underside_eV": 3.843, "vacuum_level_change_on_adding_sheet_eV": 0.182, "rigid_work_of_separation_J_per_m2": 0.46, "spacing_between_outer_planes_A": 3.149}, "largest_force_eV_per_A": 0.003, "structure_from_learned_potential": {"cell_A": [[10.678, 0.0, 0.0], [-5.339, 9.248, 0.0], [0.0, 0.0, 30.155]], "symbols": ["As", "As", "As", "As", "As", "As", "As", "As", "As", "As", "As", "As", "As", "As", "As", "As", "As", "As", "Cd", "Cd", "Cd", "Cd", "Cd", "Cd", "Cd", "Cd", "Cd", "Cd", "Cd", "Cd", "Cd", "Cd", "Cd", "Cd", "Cd", "Cd", "Cd", "Cd", "Cd", "Cd", "Cd", "Cd", "Cd", "Cd", "Cd", "Cd", "Cd", "Cd", "Cd", "Cd", "Cd", "Cd", "Cd", "Cd", "Cd", "Cd", "Cd", "Cd", "Cd", "Cd", "Cd", "Cd", "Cd", "Cd", "Cd", "Cd", "Cd", "Cd", "Cd", "Cd", "Cd", "Cd", "Cd", "Cd", "Cd", "Cd", "Cd", "Cd", "Cd", "Cd", "Cd", "Cd", "Cd"], "positions_A": [[6.78, 1.652, 21.715], [8.594, 2.671, 23.064], [5.03, 4.737, 21.708], [6.805, 5.745, 23.109], [3.22, 7.83, 21.715], [5.02, 8.856, 23.064], [10.37, 1.654, 21.669], [12.132, 2.679, 23.072], [8.616, 4.755, 21.734], [10.38, 5.746, 23.155], [6.823, 7.794, 21.734], [8.553, 8.851, 23.154], [13.92, 1.626, 21.728], [15.692, 2.687, 23.098], [12.152, 4.765, 21.73], [13.94, 5.776, 23.1], [10.356, 7.823, 21.818], [12.161, 8.873, 23.136], [0.007, 0.007, 18.388], [2.877, 0.72, 18.543], [0.821, 2.856, 18.388], [-1.233, 4.982, 18.585], [-3.279, 7.124, 18.585], [5.751, 1.421, 18.519], [3.695, 3.565, 18.408], [1.642, 5.7, 18.557], [-0.406, 7.831, 18.766], [8.628, 2.137, 18.382], [6.577, 4.271, 18.418], [4.526, 6.412, 18.414], [2.469, 8.542, 18.506], [-0.411, 1.66, 15.571], [2.464, 2.371, 15.571], [0.411, 4.505, 15.571], [-1.643, 6.639, 15.571], [-3.696, 8.773, 15.571], [5.339, 3.082, 15.571], [3.286, 5.217, 15.571], [1.232, 7.351, 15.571], [4.518, 0.237, 15.571], [8.214, 3.794, 15.571], [6.16, 5.928, 15.571], [4.107, 8.062, 15.571], [7.393, 0.948, 15.571], [0.0, 0.0, 12.728], [2.875, 0.711, 12.728], [0.821, 2.845, 12.728], [-1.232, 4.98, 12.728], [-3.286, 7.114, 12.728], [5.75, 1.423, 12.728], [3.696, 3.557, 12.728], [1.643, 5.691, 12.728], [-0.411, 7.825, 12.728], [8.625, 2.134, 12.728], [6.571, 4.268, 12.728], [4.518, 6.402, 12.728], [2.464, 8.536, 12.728], [-0.411, 1.66, 9.886], [2.464, 2.371, 9.886], [0.411, 4.505, 9.886], [-1.643, 6.639, 9.886], [-3.696, 8.773, 9.886], [5.339, 3.082, 9.886], [3.286, 5.217, 9.886], [1.232, 7.351, 9.886], [4.518, 0.237, 9.886], [8.214, 3.794, 9.886], [6.16, 5.928, 9.886], [4.107, 8.062, 9.886], [7.393, 0.948, 9.886], [0.0, 0.0, 7.0], [2.875, 0.711, 7.0], [0.821, 2.845, 7.0], [-1.232, 4.98, 7.0], [-3.286, 7.114, 7.0], [5.75, 1.423, 7.0], [3.696, 3.557, 7.0], [1.643, 5.691, 7.0], [-0.411, 7.825, 7.0], [8.625, 2.134, 7.0], [6.571, 4.268, 7.0], [4.518, 6.402, 7.0], [2.464, 8.536, 7.0]]}, "structure_after_dft": {"cell_A": [[10.678, 0.0, 0.0], [-5.339, 9.248, 0.0], [0.0, 0.0, 30.155]], "symbols": ["As", "As", "As", "As", "As", "As", "As", "As", "As", "As", "As", "As", "As", "As", "As", "As", "As", "As", "Cd", "Cd", "Cd", "Cd", "Cd", "Cd", "Cd", "Cd", "Cd", "Cd", "Cd", "Cd", "Cd", "Cd", "Cd", "Cd", "Cd", "Cd", "Cd", "Cd", "Cd", "Cd", "Cd", "Cd", "Cd", "Cd", "Cd", "Cd", "Cd", "Cd", "Cd", "Cd", "Cd", "Cd", "Cd", "Cd", "Cd", "Cd", "Cd", "Cd", "Cd", "Cd", "Cd", "Cd", "Cd", "Cd", "Cd", "Cd", "Cd", "Cd", "Cd", "Cd", "Cd", "Cd", "Cd", "Cd", "Cd", "Cd", "Cd", "Cd", "Cd", "Cd", "Cd", "Cd", "Cd"], "positions_A": [[6.771, 1.651, 21.561], [8.593, 2.662, 22.897], [5.028, 4.733, 21.555], [6.811, 5.737, 22.95], [3.227, 7.829, 21.56], [5.032, 8.856, 22.894], [10.369, 1.654, 21.5], [12.129, 2.682, 22.902], [8.613, 4.745, 21.578], [10.38, 5.749, 22.987], [6.827, 7.785, 21.575], [8.56, 8.846, 22.982], [13.919, 1.63, 21.569], [15.684, 2.684, 22.944], [12.158, 4.77, 21.576], [13.944, 5.78, 22.946], [10.36, 7.819, 21.651], [12.156, 8.868, 22.97], [0.003, 0.001, 18.291], [2.874, 0.717, 18.465], [0.816, 2.849, 18.302], [-1.24, 4.975, 18.505], [-3.287, 7.121, 18.514], [5.754, 1.418, 18.468], [3.694, 3.557, 18.348], [1.637, 5.687, 18.507], [-0.41, 7.824, 18.64], [8.624, 2.13, 18.289], [6.572, 4.267, 18.353], [4.519, 6.403, 18.345], [2.468, 8.532, 18.444], [-0.411, 1.66, 15.519], [2.464, 2.371, 15.519], [0.411, 4.505, 15.519], [-1.643, 6.639, 15.519], [-3.696, 8.773, 15.519], [5.339, 3.082, 15.519], [3.286, 5.217, 15.519], [1.232, 7.351, 15.519], [4.518, 0.237, 15.519], [8.214, 3.794, 15.519], [6.16, 5.928, 15.519], [4.107, 8.062, 15.519], [7.393, 0.948, 15.519], [0.0, 0.0, 12.751], [2.875, 0.711, 12.751], [0.821, 2.845, 12.751], [-1.232, 4.98, 12.751], [-3.286, 7.114, 12.751], [5.75, 1.423, 12.751], [3.696, 3.557, 12.751], [1.643, 5.691, 12.751], [-0.411, 7.825, 12.751], [8.625, 2.134, 12.751], [6.571, 4.268, 12.751], [4.518, 6.402, 12.751], [2.464, 8.536, 12.751], [-0.411, 1.66, 10.014], [2.464, 2.371, 10.014], [0.411, 4.505, 10.014], [-1.643, 6.639, 10.014], [-3.696, 8.773, 10.014], [5.339, 3.082, 10.014], [3.286, 5.217, 10.014], [1.232, 7.351, 10.014], [4.518, 0.237, 10.014], [8.214, 3.794, 10.014], [6.16, 5.928, 10.014], [4.107, 8.062, 10.014], [7.393, 0.948, 10.014], [0.0, 0.0, 7.204], [2.875, 0.711, 7.204], [0.821, 2.845, 7.204], [-1.232, 4.98, 7.204], [-3.286, 7.114, 7.204], [5.75, 1.423, 7.204], [3.696, 3.557, 7.204], [1.643, 5.691, 7.204], [-0.411, 7.825, 7.204], [8.625, 2.134, 7.204], [6.571, 4.268, 7.204], [4.518, 6.402, 7.204], [2.464, 8.536, 7.204]]}}], "run_times": ["starting structure from the learned potential PET-MAD, 2 runs (70 to 83 atoms): 30 to 31 s each on 16 vCPUs (AMD EPYC).", "r²SCAN+rVV10 relaxation in our DFT code, 2 runs (70 to 83 atoms): 560 to 1,150 s each on 16 vCPUs (AMD EPYC, Intel Xeon).", "r²SCAN+rVV10 single point in our DFT code, 2 runs (70 to 83 atoms): 186 to 200 s each on 60 vCPUs (AMD EPYC, Intel Xeon).", "r²SCAN+rVV10 single points on the whole and its two parts in our DFT code, 2 runs (70 to 83 atoms): 288 to 322 s each on 16 vCPUs (AMD EPYC).", "single point in r²SCAN+rVV10, in our DFT code, 2 runs (52 to 65 atoms): 68 to 106 s each on 16 vCPUs (AMD EPYC)."]}